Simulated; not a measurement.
{"formula": "CaVF6", "space_group": "C2/m", "property": "band gap", "method": {"name": "HSE06, without phonons or spin–orbit coupling", "program": "dft", "known_error": "In our tests on 44 magnetic insulators of 3d metals, HSE06 missed the measured gap, mostly an edge of absorption, by 0.7 eV on average, and was usually too wide."}, "notes": ["Excitations within a partly filled d shell can absorb light far below this gap.", "Coordinates of k are in the reciprocal axes of the conventional cell.", "The remaining notes are on the crystal's structure and ground state.", "r²SCAN+U can choose the wrong magnetic order, or give one to a crystal that really has none.", "A U can give moments to a compound with one d electron that really has none, as it does the metal SrVO₃, and VO₂, whose ions really pair."], "caution": "The crystal's structure or ground state is in some doubt; see the notes after the results.", "structure": {"cell": {"a": 9.692, "b": 5.831, "c": 5.559, "beta": 125.15}, "sites": [["Ca", "2a", 0, 0, 0], ["V", "2d", 0, 0.5, 0.5], ["F", "4i", 0.2748, 0, 0.3705], ["F", "8j", 0.0464, 0.274, 0.767]], "relaxed_in": "r²SCAN+U (U = 1 eV on V)", "starting_structure": "a calculated one from the Open Quantum Materials Database"}, "values": {"band_gap_eV": 3.32, "gap_type": "direct", "valence_top_at": "zone-boundary point k = (1, 0, 0)", "conduction_bottom_at": "zone-boundary point k = (1, 0, 0)", "least_direct_gap_eV": 3.32, "sizes_of_the_largest_moments_within_atomic_spheres_μB": {"V": 0.78}}, "ground_state": {"method": "r²SCAN+U", "program": "dft", "energy_above_hull_meV_per_atom": 0, "band_gap_eV": 1.4, "magnetic_order": "ferromagnetic", "kind_of_order_is_decided_in_this_method": false}, "notes_on_the_results": {"notes": ["Both edges belong to the majority spin.", "The conduction bands are as low at Γ, to within 0.01 eV.", "The remaining notes are on the crystal's structure and ground state.", "The crystal's relaxation moved far from the starting structure.", "The magnetic order is undecided, since the lowest states are too close to rank with confidence.", "The gap depends on the order: in r²SCAN+U and on the same k-points, another state, with opposed spins and no net moment, has a gap that is 0.06 eV wider."]}, "run_times": {"this_property": ["HSE06 single point with band energies (8 atoms, 60 k-points, bands at 5 k-points, spin-polarised): 29 s on 16 vCPUs (AMD EPYC)."]}}